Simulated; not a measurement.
{"material": "amorphous Si₅₆Al₄₄ oxide", "family": "silicate glasses and oxynitrides", "design": {"base": "Si", "second": "Al", "second_percent": 44, "third": null, "third_percent": 0, "fourth": null, "fourth_percent": 0, "nitrogen": 0}, "nominal_atomic_percent": {"Al": 15.83, "O": 64.03, "Si": 20.14}, "method": "One cell of this glass, which learned potentials quenched from the melt and DFT then relaxed. One cell's values scatter about the glass's. Springs kept the hot anions from pairing. So fast a quench leaves more disorder than a real glass has, and the composition may really crystallise or unmix. VASP then calculated the cells in r²SCAN+rVV10 at one k-point, without spin. A cell counts as relaxed if no force is over 0.15 eV/Å. A learned potential proposes how the ions follow a strain or a field, and directions in which it slides are pinned. That can leave one cell's modulus a fifth too high. The moduli are Voigt's averages, an upper bound. Neighbours are counted within 1.32 times the cation's usual distance to its three nearest anions, and their means are over the cations. The mean bond length averages each kind of bond's median. The formation energy is from the elements' crystals and molecules, whose runs had their own cutoff and k-meshes, with no correction. The electrons' responses are plain r²SCAN's. The spectrum is of independent electrons on a finer mesh, with the empty bands raised by HSE06's shift. Tauc's line is fitted where α is 30,000 to 200,000 per cm, and no gap is given where it ends well below the cells' lowest transitions. The index is at 633 nm, from ε∞ in a finite field, with that spectrum's dispersion.", "check_against_measurements": {"summary": "Against measurements on dense films and bulk glasses of oxides and oxynitrides, this method's mean error, and its root-mean-square error in a change, were: density 1% low and 5% (45 cases); Young's modulus 18% low and 21% (29 cases); index 1% high and 3% (34 cases); dielectric constant κ 3% low and 37% (76 cases); Tauc gap 13% low and 23% (31 cases, and 1 with no value). Over amorphous materials of all sorts, they were 1% high and 2% for 50 bond lengths, and 1% high and 13% for 53 coordination numbers. No formation energy or thermal conductivity was compared.", "properties": {"density": {"bar": "met", "least_change_taken_as_resolved": "12%"}, "Young's modulus": {"bar": "missed, with an error in a change of 21% (23% among films), against a bar of 11% and 64% for predicting no change", "least_change_taken_as_resolved": "26%"}, "refractive index": {"bar": "missed, with an error in a change of 4.1% among films, against a bar of 3.5% and 19% for predicting no change", "least_change_taken_as_resolved": "7%"}, "dielectric constant κ": {"bar": "missed, with an error in a change of 37% (45% among films), against a bar of 15% and 90% for predicting no change", "least_change_taken_as_resolved": "45%"}, "Tauc gap": {"bar": "missed, with an error in a change of 23%, against a bar of 9% and 39% for predicting no change", "least_change_taken_as_resolved": "26%"}, "mean bond length": {"bar": "missed, with an error in a change of 2.7% among films, against a bar of 2% and 22% for predicting no change", "least_change_taken_as_resolved": "4%"}, "mean coordination number": {"bar": "missed, with an error in a change of 13% (15% among films), against a bar of 10% and 69% for predicting no change", "least_change_taken_as_resolved": "17%"}}}, "atoms_in_the_cell": {"Al": 16, "O": 66, "Si": 21}, "density_g_per_cm3": 2.57, "youngs_modulus_gpa": 90.29, "mean_coordination": 4.081, "mean_bond_length_angstrom": 1.693, "formation_energy_ev_per_atom": -3.018, "bulk_modulus_gpa": 53.849, "shear_modulus_gpa": 36.988, "failures": [], "structure_from_the_learned_potential": {"cubic_cell_side_angstrom": 11.075, "positions_angstrom": {"Al": [[8.644, 6.467, 7.531], [5.922, 0.088, 7.176], [0.983, 3.774, 6.403], [2.977, 11.02, 5.593], [7.095, 4.691, 9.548], [2.419, 9.776, 2.857], [3.533, 6.889, 2.055], [10.553, 5.131, 4.729], [7.983, 0.484, 4.633], [9.183, 2.568, 6.292], [9.786, 1.815, 0.691], [6.132, 2.458, 6.025], [10.894, 8.228, 8.443], [9.475, 0.14, 7.525], [1.044, 3.8, 0.006], [3.763, 9.674, 8.274]], "O": [[10.701, 2.729, 10.34], [1.283, 10.481, 5.758], [3.632, 8.813, 9.865], [9.266, 0.846, 5.857], [5.795, 1.87, 7.69], [7.048, 7.715, 3.112], [3.569, 8.449, 7.031], [5.359, 8.049, 5.156], [10.088, 6.777, 8.374], [9.326, 2.1, 8.006], [5.691, 9.76, 8.354], [6.53, 5.752, 4.886], [4.394, 5.728, 9.583], [2.355, 0.288, 2.257], [9.206, 0.322, 0.002], [2.046, 2.578, 0.727], [4.677, 7.273, 0.601], [3.218, 8.664, 1.697], [4.692, 6.508, 3.216], [4.942, 3.345, 5.298], [6.098, 3.335, 9.777], [1.387, 0.215, 10.932], [10.431, 3.552, 5.711], [10.796, 6.496, 3.353], [7.803, 9.357, 10.016], [10.938, 0.536, 8.758], [3.322, 1.311, 4.665], [9.006, 5.809, 5.728], [3.332, 9.557, 4.469], [8.558, 4.398, 3.644], [0.531, 4.285, 3.589], [8.03, 1.818, 3.559], [0.333, 9.168, 9.755], [2.632, 5.799, 7.652], [0.103, 4.829, 1.031], [8.629, 2.979, 1.264], [9.467, 8.524, 2.494], [3.793, 3.491, 8.451], [3.707, 3.411, 3.078], [7.635, 7.914, 7.74], [4.708, 10.347, 0.601], [2.719, 7.057, 5.188], [4.181, 10.921, 6.867], [1.016, 7.997, 7.008], [0.971, 8.88, 2.905], [7.488, 9.8, 1.464], [10.553, 8.54, 4.95], [11.046, 1.397, 1.767], [4.443, 1.251, 9.83], [6.724, 5.803, 10.798], [7.8, 10.649, 7.741], [2.232, 10.55, 8.495], [2.064, 6.1, 2.13], [7.883, 5.045, 8.133], [7.949, 9.97, 4.073], [6.715, 0.593, 10.873], [4.906, 1.936, 1.23], [0.774, 2.991, 7.949], [6.538, 0.783, 5.627], [10.299, 9.605, 7.278], [2.394, 3.543, 5.533], [1.929, 4.732, 9.936], [0.696, 5.577, 6.056], [6.361, 3.633, 2.534], [7.642, 3.444, 5.894], [4.556, 4.701, 0.964]], "Si": [[7.255, 9.253, 8.5], [3.132, 4.919, 8.933], [5.935, 7.014, 4.045], [10.745, 8.155, 3.374], [4.855, 3.397, 1.955], [7.842, 4.888, 5.029], [5.158, 0.774, 0.15], [4.978, 2.524, 8.97], [0.326, 9.276, 6.094], [4.069, 8.894, 0.287], [0.691, 5.347, 2.416], [1.467, 1.148, 1.228], [1.867, 6.617, 6.503], [3.536, 2.898, 4.633], [1.054, 10.593, 9.55], [7.908, 3.146, 2.672], [7.86, 10.551, 0.076], [7.964, 9.024, 2.796], [5.145, 5.82, 11.01], [3.796, 8.281, 5.47], [10.774, 2.201, 8.804]]}}, "structure_relaxed_by_dft": {"cubic_cell_side_angstrom": 11.031, "positions_angstrom": {"Al": [[8.628, 6.388, 7.531], [5.91, 0.067, 7.153], [0.969, 3.793, 6.385], [2.945, 10.995, 5.595], [7.191, 4.59, 9.603], [2.425, 9.75, 2.847], [3.519, 6.828, 2.033], [10.489, 5.101, 4.684], [7.943, 0.484, 4.6], [9.145, 2.557, 6.278], [9.752, 1.817, 0.692], [6.094, 2.446, 6.015], [10.85, 8.193, 8.441], [9.419, 0.135, 7.498], [1.027, 3.816, 11.023], [3.748, 9.616, 8.245]], "O": [[10.659, 2.717, 10.308], [1.253, 10.46, 5.756], [3.584, 8.776, 9.84], [9.221, 0.84, 5.83], [5.78, 1.847, 7.673], [7.027, 7.651, 3.084], [3.546, 8.379, 7.009], [5.336, 8.034, 5.111], [10.064, 6.73, 8.373], [9.27, 2.076, 7.99], [5.657, 9.688, 8.347], [6.49, 5.724, 4.892], [4.395, 5.746, 9.519], [2.378, 0.305, 2.241], [9.18, 0.317, 0.015], [2.034, 2.621, 0.752], [4.69, 7.248, 0.597], [3.215, 8.611, 1.709], [4.668, 6.446, 3.2], [4.924, 3.357, 5.286], [6.095, 3.303, 9.779], [1.401, 0.269, 10.881], [10.387, 3.538, 5.689], [10.755, 6.479, 3.33], [7.81, 9.295, 9.965], [10.896, 0.529, 8.721], [3.272, 1.343, 4.684], [8.965, 5.782, 5.724], [3.305, 9.546, 4.461], [8.532, 4.392, 3.633], [0.489, 4.246, 3.528], [8.006, 1.809, 3.508], [0.35, 9.138, 9.743], [2.612, 5.76, 7.592], [0.041, 4.846, 0.978], [8.579, 2.994, 1.218], [9.429, 8.502, 2.458], [3.802, 3.487, 8.414], [3.687, 3.417, 3.064], [7.589, 7.82, 7.711], [4.7, 10.298, 0.617], [2.688, 7.051, 5.131], [4.177, 10.848, 6.831], [1.003, 7.975, 6.987], [0.974, 8.865, 2.892], [7.428, 9.754, 1.447], [10.491, 8.513, 4.927], [11.002, 1.405, 1.785], [4.401, 1.247, 9.803], [6.742, 5.771, 10.759], [7.747, 10.578, 7.693], [2.235, 10.52, 8.452], [2.049, 6.041, 2.072], [7.942, 4.93, 8.157], [7.898, 9.923, 4.05], [6.689, 0.571, 10.782], [4.909, 1.922, 1.242], [0.77, 2.984, 7.916], [6.507, 0.783, 5.597], [10.233, 9.557, 7.274], [2.382, 3.615, 5.507], [1.94, 4.733, 9.894], [0.664, 5.58, 6.006], [6.335, 3.653, 2.524], [7.608, 3.419, 5.871], [4.537, 4.687, 0.932]], "Si": [[7.219, 9.172, 8.462], [3.14, 4.917, 8.884], [5.907, 6.971, 4.025], [10.701, 8.136, 3.351], [4.831, 3.396, 1.94], [7.802, 4.863, 5.024], [5.142, 0.764, 0.151], [4.972, 2.511, 8.951], [0.301, 9.244, 6.08], [4.058, 8.848, 0.297], [0.656, 5.327, 2.372], [1.473, 1.177, 1.239], [1.85, 6.603, 6.458], [3.511, 2.928, 4.623], [1.063, 10.564, 9.518], [7.878, 3.155, 2.644], [7.837, 10.493, 0.063], [7.921, 8.976, 2.772], [5.157, 5.801, 10.94], [3.776, 8.26, 5.44], [10.73, 2.189, 8.773]]}}, "run_times": ["melt and quench on the learned potential PET-MAD-S 1.6 (with VASP's single points, to correct its pressure), 6 runs (100 to 103 atoms): 3,738 to 7,213 s each on 4 vCPUs (AMD EPYC, Intel Xeon).", "r²SCAN+rVV10 relaxation in VASP, 6 runs (100 to 103 atoms): 244 to 468 s each on 16 vCPUs (AMD EPYC).", "r²SCAN response to a field in VASP, 4 runs (100 to 103 atoms): 892 to 1,540 s each on 16 vCPUs (AMD EPYC).", "r²SCAN response to a field in VASP (again, by damped steps, as the Born charges had missed their sum rule), 4 runs (100 to 103 atoms): 1,380 to 2,627 s each on 16 vCPUs (AMD EPYC, Intel Xeon).", "r²SCAN+rVV10 force constants in VASP, 4 runs (100 to 103 atoms): 452 to 737 s each on 16 vCPUs (AMD EPYC).", "r²SCAN+rVV10 elastic constants in VASP, 6 runs (100 to 103 atoms): 549 to 1,084 s each on 16 vCPUs (AMD EPYC, Intel Xeon).", "HSE06 levels in VASP, 4 runs (100 to 103 atoms): 92 to 136 s each on 16 vCPUs (AMD EPYC, Intel Xeon).", "r²SCAN optical spectrum in VASP, 4 runs (100 to 103 atoms): 300 to 641 s each on 16 vCPUs (Intel Xeon)."]}